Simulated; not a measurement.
{"formula": "TiNbPd14", "space_group": "P4/mmm", "property": "orbital make-up of the electronic states", "method": {"name": "r²SCAN, with Löwdin's projections of the states", "program": "our DFT code", "known_error": "In our tests on 61 crystals, our DFT code and VASP agreed within 0.05 eV on a centre and 1 point on a share nine times in ten, but another choice of orbitals often changes a share by 10 to 60% of itself, and typically moves a centre by 0.1 eV, or by 0.3 for an early metal's d and 0.7 for a metal's p."}, "notes": ["Our DFT code projects the states on free atoms' orbitals, made orthogonal by Löwdin's method, and our own script averages over energy, so counts and shares are approximate.", "A shell's centre is the mean energy of the middle 80% of its filled states, over all its element's atoms, and its marks are the means around their 10% and 90% points. Its count includes its share of the bonds, so a formally empty shell has one too.", "Energies are from the Fermi level, and states are counted down to −12 eV, or −17 for Ti 3d and Nb 4d. A shell may have gaps between its marks, so its centre is a mean and needn't be a level. Weight in a distant band can pull a mark far out, and the centre too.", "Densities of states are of both spins, and are converged to about 5%, except beside narrow peaks and in dips. Those at the Fermi level are averaged over about 0.1 eV, so beside a steep edge they take in its tail.", "The rest of the states lies in shells that aren't named, such as most elements' outer s, or in no orbital, as between the atoms. Most metals' empty p shells aren't projected on, so their neighbours' counts and shares take in part of that weight."], "values": {"filled_shells": {"Ti 3d": {"electrons_per_atom": 2.6, "centre_eV": -2.62, "lower_mark_eV": -4.9, "upper_mark_eV": -0.5}, "Nb 4d": {"electrons_per_atom": 3.9, "centre_eV": -3.3, "lower_mark_eV": -5.3, "upper_mark_eV": -0.7}, "Pd 4d": {"electrons_per_atom": 9.3, "centre_eV": -2.78, "lower_mark_eV": -4.8, "upper_mark_eV": -0.7}}, "states_at_the_fermi_level_per_eV_per_atom": 0.9, "mean_states_per_eV_per_atom_in_ranges_from_the_fermi_level": {"−1.5 to 0 eV": 1.39, "−0.3 to 0 eV": 1.05, "0 to 0.3 eV": 0.62, "0 to 1.5 eV": 0.62}, "shares_at_the_fermi_level_percent": {"Pd 4d": 74, "Nb 4d": 6, "Ti 3d": 5, "the rest": 15}, "states_at_the_fermi_level_per_eV_per_atom_of_its_element": {"Ti 3d": 0.68, "Nb 4d": 0.94, "Pd 4d": 0.76}}, "structure": {"cell": {"a": 5.541, "c": 7.817}, "sites": [["Ti", "1a", 0, 0, 0], ["Nb", "1c", 0.5, 0.5, 0], ["Pd", "1b", 0, 0, 0.5], ["Pd", "1d", 0.5, 0.5, 0.5], ["Pd", "2e", 0, 0.5, 0.5], ["Pd", "2f", 0, 0.5, 0], ["Pd", "8r", 0.249, 0.249, 0.2423]], "relaxed_in": "r²SCAN", "starting_structure": "a calculated one from the Alexandria database"}, "ground_state": {"method": "r²SCAN", "program": "our DFT code", "energy_above_hull_meV_per_atom": 35, "magnetic_order": "none"}, "notes_on_the_results": {"notes": ["Within 1.5 eV of the Fermi level the density of states, per eV and atom and averaged over about 0.1 eV, is highest (1.72) at the lower end of that range. Within 1.5 eV of the Fermi level it is lowest (0.29) at +0.60 eV."]}, "run_times": {"this_property": ["Our DFT code, r²SCAN single point with density of states (16 atoms, 245 k-points, 1,296-point k-mesh for the density of states): 48 s on 16 vCPUs (Intel Xeon)."]}}